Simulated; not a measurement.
{"step": "CH3C(O)NCH* + O* → CH3C(O)NC* + OH*", "face": "Ir(111)", "about": "Part of a network of reactions for the thermal atomic layer deposition of Ir on itself. The slab was cut from the crystal at rev-vdW-DF2's lattice (a = 3.859 Å), and is 11.1 Å thick, with its lowest 67% of atoms held. In rev-vdW-DF2's tests of this slab with Cl, CO and an adatom, a finer k-mesh than the energies' moved an energy of adsorption by up to 0.02 eV (1.0%), a wider cell (where the site was the same) by 0.05 eV (2.3%), and more held layers by 0.06 eV (2.9%), where the percentages are of those energies' mean size.", "method": "Plane-wave PAW DFT in our DFT code. rev-vdW-DF2 made the structures and vibrations, from starts that learned potentials proposed, and r²SCAN+rVV10, optB88-vdW and RPBE are single points on those structures. optB88-vdW is close kin to rev-vdW-DF2, so their agreement shows little, and RPBE has no dispersion, so it binds large fragments too weakly. A star marks what is adsorbed. Each fragment is alone in its cell on a clean face, where a film that grows is crowded and rough. Energies are electronic, with no zero-point energy unless they say so. The slab is Ir96, with its lowest 64 atoms held, in a cell of 1.03 nm² by 30 Å, with a dipole correction. Its k-mesh is 2×2 shifted for structures and 3×3 shifted for energies, which are extrapolated from a Gaussian smearing of 0.2 eV. Each energy had a search for lower electronic states. rev-vdW-DF2's also tested for a magnet, and the other methods have spin only where it found one. Wavenumbers are with the slab held still, so by the reduced mass the stretch of a bond to one of its atoms is too low, by up to about half where that atom is much the lighter. Reactants and products are each at their lowest found, and apart, from runs that aren't among those timed here. Atoms count as bonded within 1.22 times the sum of their covalent radii plus 0.1 Å, and hollows of different stacking aren't told apart.", "search": "The learned potential PET-MAD began 18 scans and 40 guesses with the bonds half made, and refined the lowest, which it also tried at 24 other places. Another learned potential climbed from 32 copies of the lowest tops. DFT tried 4 of the lowest paths, and a lower one may exist. Moves between sites and conformers are taken to be faster than the step. One calculator jumped between all these structures, which is the likely cause of any warning on its trajectory's energy.", "known_errors": ["Against 15 barriers of small molecules on Ru, Rh, Ir and NiAl, derived from measurements (three are those of functionals that match molecular beams, one of them RPBE), the mean absolute error was 0.41 eV (46% of the mean size) in rev-vdW-DF2, 0.50 (55%) in r²SCAN+rVV10, 0.35 (39%) in optB88-vdW and 0.16 (18%) in RPBE. On average rev-vdW-DF2 put the 7 from the gas 0.56 eV (77%) too low, the 5 splittings on the surface 0.29 eV (31%) too low and the 3 recombinations 0.28 eV (22%) too high. In rev-vdW-DF2, 29 differences between them of over 0.2 eV (0.87 on average) were 58% off, and 86% had the right sign. So rev-vdW-DF2 missed our pass mark (0.2 eV and 25%, with differences under 50% off and 85% right in sign). RPBE met it. Trends between faces are barely tested. No measured case had a halogen, a precursor or a large ligand, or was on Mo or a silicide.", "A random 162 steps were searched again on PET-MAD alone, about three times as hard and from another seed. In rev-vdW-DF2 its top was over 0.1 eV lower (about 14% of a typical barrier) in 24, and that much higher in 11. Only 10 of the lower ones were converged saddles that lead to the products, and those were at most 0.5 eV lower.", "As a test of the program alone, VASP made r²SCAN+rVV10 single points on the same structures for 1099 steps of smaller fragments without spin. Its barriers differed from our DFT code's by a mean 0.004 eV (0.6% of their mean size), and by at most 0.03."], "outcome": "The top is a saddle that was converged on DFT's forces, with a negative curvature along its mode. DFT relaxations from its two sides gave the structures before and after it. Those could stop at 0.05 eV/Å, so either may be a shelf and no true minimum.", "top_above_the_reactants_eV": {"rev-vdW-DF2": 1.47, "r²SCAN+rVV10": 1.62, "optB88-vdW": 1.38, "RPBE": 1.16, "range": "0.46 eV, 33% of their mean size (0.24 eV without RPBE)"}, "reaction_energy_eV": {"rev-vdW-DF2": 0.0, "r²SCAN+rVV10": 0.03, "optB88-vdW": -0.03, "RPBE": -0.24, "range": "0.27 eV, of values near zero (0.06 eV without RPBE)", "signs": "too near zero to tell"}, "rates": {"about": "By transition-state theory, at kT/h over the highest in free energy of the top and the two sides, with no tunnelling, diffusion or count of equivalent paths. Where two fragments meet, a constant is per site, and is to be multiplied by both coverages. The adsorbate's atoms vibrate harmonically on a rigid slab, with imaginary modes and those under 50 cm⁻¹ raised to that, which understates the entropy of what is loosely bound.", "°C": [200, 300, 400], "forward": {"rev-vdW-DF2_zero_point_change_to_the_top_eV": -0.15, "rev-vdW-DF2_prefactor_over_the_top_at_300_°C_per_s": "5.0e+13", "log10_rate_constant_per_s": {"rev-vdW-DF2": [-0.4, 2.1, 3.9], "r²SCAN+rVV10": [-2.1, 0.7, 2.7], "optB88-vdW": [0.5, 2.8, 4.5], "RPBE": [2.8, 4.8, 6.2], "range": [4.9, 4.1, 3.5], "range_without_RPBE": [2.6, 2.1, 1.8]}}, "backward": {"rev-vdW-DF2_zero_point_change_to_the_top_eV": -0.13, "rev-vdW-DF2_prefactor_over_the_top_at_300_°C_per_s": "9.7e+12", "log10_rate_constant_per_s": {"rev-vdW-DF2": [-1.3, 1.3, 3.0], "r²SCAN+rVV10": [-2.6, 0.1, 2.1], "optB88-vdW": [-0.7, 1.7, 3.4], "RPBE": [-0.6, 1.8, 3.5], "range": [2.0, 1.7, 1.4], "range_without_RPBE": [1.9, 1.6, 1.3]}}}, "in_rev-vdW-DF2": {"apart": {"CH3C(O)NCH*": "C to 2 Ir; N to 2 Ir; O to 1 Ir", "O*": "O to 3 Ir", "CH3C(O)NC*": "C to 3 Ir; O to 1 Ir", "OH*": "O to 2 Ir"}, "along_the_path": {"before": {"eV_against_the_top_on_the_structures_mesh": -1.0, "parting_C1–H2_Å": 1.1, "forming_H2–O10_Å": 2.42, "bonded": "C to 1 Ir; O to 1 Ir; O to 3 Ir"}, "top": {"eV_against_the_top_on_the_structures_mesh": 0.0, "parting_C1–H2_Å": 1.33, "forming_H2–O10_Å": 1.29, "bonded": "C to 1 Ir; O to 1 Ir; O to 2 Ir"}, "after": {"eV_against_the_top_on_the_structures_mesh": -0.88, "parting_C1–H2_Å": 2.4, "forming_H2–O10_Å": 0.98, "bonded": "C to 1 Ir; O to 1 Ir; O to 2 Ir"}}, "at_the_top": {"bonds_to_the_slab_Å": {"C1–Ir(s)": [1.93], "O9–Ir(s)": [2.1], "O10–Ir(s)": [2.07, 2.07]}, "own_bonds_Å": {"C1–H2": 1.33, "C1–N3": 1.27, "N3–C4": 1.36, "C4–C5": 1.5, "C4–O9": 1.26}, "bader_charge_e": -0.84, "bader_charges_e": {"C1": 0.45, "N3": -1.24, "C4": 1.27, "C5": 0.03, "O9": -1.07, "O10": -0.81}, "work_function_eV": {"clean": 5.75, "with_it": 4.9}, "d_band_centre_of_the_bonded_atoms_when_clean_eV": -2.13, "largest_move_of_a_slab_atom_Å": 0.1, "wavenumbers_cm-1": "1467i 42 61 117 124 154 209 268 295 358 399 500 540 556 576 642 871 996 1003 1072 1264 1303 1349 1393 1419 1443 1580 2948 3022 3073", "structure_Å": "C1 0.00 0.00 2.00; H2 -1.06 0.79 2.07; N3 0.46 -0.56 3.05; C4 1.32 -1.61 3.14; C5 1.84 -1.94 4.49; H6 1.06 -1.81 5.25; H7 2.65 -1.23 4.74; H8 2.25 -2.96 4.51; O9 1.70 -2.33 2.17; O10 -2.09 1.44 1.61; Ir(s) 0.18 0.15 0.09; Ir(s) 1.50 -2.23 0.08; Ir(s) -2.62 0.18 0.05; Ir(s) -1.24 2.52 0.06"}}, "run_times": ["a search for a fragment's poses with the learned potential PET-MAD (105 atoms): 1,485 s on 16 vCPUs (Intel Xeon).", "a search for a step's saddles with the learned potential PET-MAD (106 atoms): 3,030 s on 16 vCPUs (Intel Xeon).", "rev-vdW-DF2 search for a saddle and its ends in our DFT code, with the learned potential PET-MAD choosing the steps, 2 runs (106 atoms): 1,041 to 1,723 s each on 16 vCPUs (AMD EPYC, Intel Xeon).", "rev-vdW-DF2 relaxation of a slab in our DFT code (96 atoms): 58 s on 16 vCPUs (AMD EPYC).", "rev-vdW-DF2 single point on a slab in our DFT code, with a search for lower electronic states, 3 runs (96 to 106 atoms): 37 to 629 s each on 16 vCPUs (AMD EPYC).", "r²SCAN+rVV10 single point on a slab in our DFT code, with a search for lower electronic states, 2 runs (96 to 106 atoms): 276 to 1,047 s each on 16 vCPUs (AMD EPYC, Intel Xeon).", "optB88-vdW single point on a slab in our DFT code, with a search for lower electronic states, 2 runs (96 to 106 atoms): 70 to 93 s each on 16 vCPUs (AMD EPYC).", "RPBE single point on a slab in our DFT code, with a search for lower electronic states, 2 runs (96 to 106 atoms): 52 to 86 s each on 16 vCPUs (AMD EPYC).", "searches for saddles and their ends with a learned potential, and not DFT (106 atoms): 6 s on one shared H100.", "rev-vdW-DF2 force constants of an adsorbate by finite differences in our DFT code, 2 runs (106 atoms): 1,076 to 1,246 s each on 16 vCPUs (AMD EPYC, Intel Xeon)."]}